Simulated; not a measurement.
{"formula": "CeHo3S6", "space_group": "P2_1/m", "property": "electronic permittivity and Born charges", "method": {"name": "HSE06 perturbation theory, with the ions held, on the structure from r²SCAN, in its magnetic order and averaged over that order's domains", "program": "our DFT code", "known_error": "In our tests of HSE06 on 15 magnetic insulators, beside four in which it gave no value or didn't finish, the electronic permittivity was typically 6% from the measured one, and no crystal's mean error was much over 10%, except in two compounds of Eu, whose values were 20 and 51% too high, but no tested crystal had 4f in the core."}, "notes": ["The structure's stability wasn't tested in HSE06.", "The remaining notes are on the crystal's structure and ground state.", "Ho is calculated as trivalent, with its 4f electrons held in the core, so their moment and levels are left out. Its PAW file is pslibrary's, regenerated with an added f projector that was set by agreement with VASP.", "r²SCAN leaves the 4f electron of trivalent Ce at the Fermi level, which can make an insulator a metal. A partly filled 4f shell has several states in r²SCAN, and a calculation can end in one that is up to 0.1 eV per atom above the lowest.", "Beside the open 4f shell of trivalent Ce, Eu or Yb, the gap in r²SCAN usually opens at the 4f levels, and was 4 to 8 times too narrow in our tests on five oxides.", "r²SCAN can choose the wrong magnetic order, or give one to a crystal that really has none."], "caution": "Some of these results are doubtful; see the notes after them.", "structure": {"cell": {"a": 11.041, "b": 3.98, "c": 11.305, "beta": 108.8}, "sites": [["Ce", "2e", 0.0494, 0.25, 0.1944], ["Ho", "2e", 0.1611, 0.25, 0.587], ["Ho", "2e", 0.4422, 0.25, 0.3331], ["Ho", "2e", 0.6792, 0.25, 0.0015], ["S", "2e", 0.1192, 0.25, 0.9631], ["S", "2e", 0.394, 0.25, 0.558], ["S", "2e", 0.478, 0.25, 0.1115], ["S", "2e", 0.7329, 0.25, 0.7714], ["S", "2e", 0.8033, 0.25, 0.2511], ["S", "2e", 0.9178, 0.25, 0.5928]], "relaxed_in": "r²SCAN", "starting_structure": "a calculated one from the Materials Project"}, "values": {"electronic_permittivity": null, "refractive_index": null, "principal_refractive_indices": null, "birefringence": null, "reflectance_below_the_gap": null, "electronic_polarisability_Å3_per_formula_unit": null, "electronic_permittivity_tensor": null, "born_charges_e": null}, "ground_state": {"method": "r²SCAN", "program": "our DFT code", "energy_above_hull_meV_per_atom": 0, "magnetic_order_without_the_4f_moments_of_Ho": "ferromagnetic", "kind_of_order_is_decided_in_this_method": false}, "notes_on_the_results": {"notes": ["The numbers that follow are only as calculated, and are too unsure to count as results. The response to a field didn't converge with the k-points of our usual mesh, and a run on a finer one gave no result.", "Electronic permittivity ε∞, with the ions held: 6.04 along b, and from 5.86 to 6.11 in the plane of a and c, with a mean of 6.00. Well below the gap and above the vibrations, the mean gives a refractive index of 2.450, and the birefringence is 0.053.", "Born charges in e, as means over directions, with their range over an element's sites: Ce +4.00, Ho +3.74 to +3.93, S −2.67 to −2.47.", "Where the gap without exact exchange is narrow or closed, as it is here, HSE06's electronic permittivity can be far off.", "The remaining notes are on the crystal's structure and ground state.", "The magnetic order is undecided, since the lowest states are too close to rank with confidence.", "The gap depends on the order: in r²SCAN and on the same k-points, another state, with opposed spins and no net moment, has a gap that is 0.06 eV wider."]}, "run_times": {"this_property": ["Our DFT code, HSE06 single point (20 atoms, 20 k-points, spin-polarised): 1.7 h on 16 vCPUs (Intel Xeon).", "Our DFT code, HSE06 DFPT permittivity and Born charges with their ground state (20 atoms, 20 k-points, spin-polarised): 6.0 h on 32 vCPUs (AMD EPYC).", "Our DFT code, PBEsol+U single point, 4 runs (spin-polarised): from 42 s (20 atoms, 90 k-points) to 6.5 min (40 atoms, 12 k-points) on 16 vCPUs (AMD EPYC), summing to 10 min.", "Our DFT code, PBEsol+U search for the lowest filling of the orbitals, with its SCF unconverged (40 atoms, 4 k-points, spin-polarised, light settings): 7.7 min on 4 vCPUs (AMD EPYC).", "Our DFT code, PBEsol+U single point with band energies, 2 runs (20 atoms, 90 k-points, spin-polarised): 32 s (bands at 7 k-points) and 1.7 min (bands at 140 k-points) on 16 vCPUs.", "Our DFT code, HSE06 DFPT permittivity and Born charges with their ground state, unfinished (20 atoms, 81 k-points, spin-polarised): 20 h on 32 vCPUs (AMD EPYC).", "Together these used 865 vCPU-hours."]}}